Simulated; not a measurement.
{"formula": "BaCaAu5Si2", "space_group": "P4/mmm", "property": "Mössbauer parameters", "of": {"nucleus": "197Au"}, "method": {"name": "r²SCAN", "program": "dft", "known_error": "Those of linear gold(I) were 11 to 38% too small, and those of square-planar gold(III) up to 1.9 mm/s off, most of all where the measured one is near zero."}, "notes": ["Spin–orbit coupling is left out, which can move the gradients at and beside Au. In our tests it moved some heavy elements' by next to nothing, and Bi's in Bi₂Se₃ by over half.", "The line was fitted to shifts from −1.47 to +2.45 mm/s, so one outside that range may be further off."], "structure": {"cell": {"a": 4.759, "c": 9.63}, "sites": [["Ba", "1a", 0, 0, 0], ["Ca", "1b", 0, 0, 0.5], ["Au", "1c", 0.5, 0.5, 0], ["Au", "4i", 0, 0.5, 0.3041], ["Si", "2h", 0.5, 0.5, 0.2507]], "relaxed_in": "r²SCAN", "starting_structure": "a calculated one from the Alexandria database"}, "values": {"sites": {"Au1": {"isomer_shift_mm_per_s": null, "quadrupole_splitting_mm_per_s": -7.55, "Vzz_1e21_V_per_m2": -71.2, "asymmetry": 0, "Vzz_axis": "along c (towards a neighbouring Si)"}, "Au2": {"isomer_shift_mm_per_s": null, "quadrupole_splitting_mm_per_s": -4.25, "Vzz_1e21_V_per_m2": -39.6, "asymmetry": 0.27, "Vzz_axis": "at right angles to c"}}}, "ground_state": {"method": "r²SCAN", "program": "dft", "energy_above_hull_meV_per_atom": 87, "magnetic_order": "none"}, "notes_on_the_results": {"notes": ["The parameters are for atoms at rest. Velocities are for the γ ray of 77.3 keV. The splitting has the sign of eQVzz, for the ground level's tabulated quadrupole moment Q of +547 mb (Stone, IAEA, INDC(NDS)-0833, 2021). A site's number counts its element's sites in the structure's order.", "At Au1 the isomer shift comes out as +6.81 mm/s.", "At Au2 the isomer shift comes out as +5.27 mm/s.", "By Löwdin's projections in the DFT code, Au1's d orbitals hold 9.64 electrons, and dxy + dx²−y² − (dxz + dyz)/2 − dz² is +0.13, with z along the axis of Vzz; Au2's d orbitals hold 9.67 electrons, and dxy + dx²−y² − (dxz + dyz)/2 − dz² is +0.13, with z along the axis of Vzz. These counts move charge from anions to cations, so they compare only between sites with like neighbours, and to about 0.03 electron. A positive imbalance makes Vzz more positive, but uneven p orbitals, which aren't counted, often outweigh it.", "The isomer shift is against a source in Pt, from the density at the nucleus by a straight line that is fitted to the measured shifts of 12 sites. It misses those by nearly a fifth of their range, so the shift isn't given as a value."]}, "run_times": {"this_property": ["r²SCAN single point with electric field gradients (9 atoms, 1,728 k-points): 2.0 min on 4 vCPUs (Intel Xeon).", "r²SCAN single point with electric field gradients on a coarser k-mesh as a check (9 atoms, 968 k-points): 33 s on 4 vCPUs (Intel Xeon).", "r²SCAN single point (9 atoms, 432 k-points): 39 s on 4 vCPUs (Intel Xeon).", "Together these used 13 vCPU-minutes."]}}